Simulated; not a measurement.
{"formula": "La2Co2Zn", "space_group": "C2/c", "property": "plasma frequency and Fermi velocity", "method": {"name": "r²SCAN", "program": "The DFT code and BoltzTraP2 26.3.1", "known_error": "In our tests on 28 metals, its plasma frequencies missed the measured ones by 13% in the median and were mostly too high, most of all in the magnets Fe and FeSn, at 1.7 and 2.6 times the measured."}, "notes": ["BoltzTraP2 interpolated the bands from 2832 irreducible k-points. The sums over the Fermi surface are at 300 K, without spin–orbit coupling. The plasma frequency is Drude's, unscreened. All electrons are taken to have one mean free path λ, which isn't calculated. Correlations that make electrons heavier are left out.", "These are the figures of the magnetic order that is given, and can change much with that order.", "The remaining notes are on the crystal's structure and ground state.", "r²SCAN puts the magnetic metals Cr, Fe and Co too low in energy beside many of their compounds, so one that has been made can seem unstable, most of all where that element is among its competing phases.", "r²SCAN can give a metal moments that are too large, or that the real one lacks, and can choose the wrong order."], "caution": "The crystal's structure or ground state is in some doubt; see the notes after the results.", "values": {"plasma_frequency_eV": 1.89, "rms_fermi_velocity_1e5_m_per_s": 2.22, "resistivity_times_mean_free_path_1e-16_ohm_m2": 33.5, "lowest_plasma_frequency_eV": 1.7, "highest_plasma_frequency_eV": 2.21, "resistivity_times_mean_free_path_along_best_axis_1e-16_ohm_m2": 26.8, "resistivity_times_mean_free_path_along_worst_axis_1e-16_ohm_m2": 39.5}, "structure": {"cell": {"a": 9.434, "b": 5.729, "c": 7.924, "beta": 108.52}, "sites": [["La", "8f", 0.1445, 0.1539, 0.1523], ["Co", "8f", 0.1428, 0.3467, 0.5204], ["Zn", "4e", 0, 0.6261, 0.25]], "relaxed_in": "r²SCAN", "starting_structure": "a calculated one from the Alexandria database"}, "ground_state": {"method": "r²SCAN", "program": "dft", "energy_above_hull_meV_per_atom": 120, "magnetic_order": "antiferromagnetic"}, "notes_on_the_results": {"notes": ["The plasma frequency is 2.21 eV at 6° from the normal to the bc plane, 1.71 along b and 1.70 at 6° from c, with a root mean square of 1.89. On their own k-mesh, these sums have 0.56 states per eV and atom at the Fermi level.", "The resistivity times λ is 26.8 × 10⁻¹⁶ Ω m² at 7° from the normal to the bc plane, 37.0 at 7° from c and 39.5 along b, with a harmonic mean of 33.5.", "The remaining notes are on the crystal's structure and ground state.", "Learned potentials relaxed some other structures of this formula and put them higher, and DFT didn't calculate them, so one may still be lower."]}, "run_times": {"this_property": ["r²SCAN single point with band energies, 18 runs (20 atoms, 250 k-points, spin-polarised): from 69 s (bands at 56 k-points) to 3.1 min (bands at 320 k-points) on 16 vCPUs (AMD EPYC), summing to 39 min.", "BoltzTraP2, band interpolation and Boltzmann transport, 5 runs (20 atoms, 22 bands): from 3 s (56 irreducible k-points) to 49 s (2,832 irreducible k-points) on 4 vCPUs (AMD EPYC), summing to 69 s.", "Together these used 10 vCPU-hours."]}}